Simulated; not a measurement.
{"formula": "YNbN2", "space_group": "P6_3/mmc", "property": "Seebeck coefficient against doping and temperature", "of": {"carriers": "electrons"}, "method": {"name": "Boltzmann equation at a constant relaxation time, on HSE06's bands with spin–orbit coupling, as our own script fitted them to its levels and r²SCAN's", "program": "The DFT code and BoltzTraP2 26.3.1", "known_error": "In our tests on five undoped semimetals at 300 K, it had the wrong sign in two, and missed the measured coefficients by 8 to 79 μV/K, while it gave another, Fe₂VAl, a false gap of about 1 eV. In later tests with the DFT code on ScAs and WSi₂, whose bands overlap by over 1 eV, it had the right signs, and missed their small coefficients by up to 7 μV/K. In our tests on 16 doped crystals with gaps under 1 eV in r²SCAN, it missed 66 measured coefficients by 20 μV/K in the median, and nine in ten by under 70. Our checks add no k-points between the lines that a note describes, so a value can occasionally be off by several times what they show, above all where many bands cross near an edge, as in a supercell."}, "notes": ["The undoped values hang on the gap, and the coefficient above all on the assumption that electrons and holes have the same relaxation time. At 300 K they hold only for a perfect crystal, since a real one's defects can outnumber so few carriers.", "Each mass is that of one parabolic band with as many electrons and the same conductivity or Seebeck coefficient. Those are of the electrons alone, and count the undoped crystal's own among them.", "The values without an axis are for grains of all orientations side by side.", "While one sign of carrier conducts, the coefficient depends on how the relaxation time changes with energy, and not on its length. The second set of values has scattering in proportion to the density of states, which in doped crystals missed measurements by more, nearly always falling short, and sometimes had the wrong sign.", "Doping only moves the Fermi level in the static crystal's bands, which is crude at 10²¹ per cm³. Phonon drag and polarons are left out, and whether the crystal can be so doped or so heated isn't calculated."], "caution": "Some of these results are doubtful; see the notes after them.", "structure": {"cell": {"a": 3.188, "c": 11.062}, "sites": [["Y", "2a", 0, 0, 0], ["Nb", "2c", "1/3", "2/3", 0.25], ["N", "4f", "1/3", "2/3", 0.632]], "relaxed_in": "r²SCAN", "starting_structure": "a calculated one, made by putting other elements into a structure from the Materials Project or the Crystallography Open Database and relaxing it with the learned potential PET-OMat"}, "values": {"net_doping_per_cm3": [1e+18, 1e+19, 1e+20, 1e+21], "seebeck_coefficient_microvolt_per_K": {"300 K": [-468, -273, -106, -30], "600 K": [-167, -351, -177, -66], "900 K": [-1, -234, -229, -104]}, "seebeck_coefficient_with_scattering_by_density_of_states_microvolt_per_K": {"300 K": [-421, -229, -73, -7], "600 K": [204, -258, -130, -12], "900 K": [191, 62, -158, -25]}, "seebeck_coefficient_by_axis_microvolt_per_K": {"a": {"300 K": [-470, -276, -108, -34], "600 K": [10, -344, -181, -74], "900 K": [122, -127, -234, -116]}, "c": {"300 K": [-466, -271, -103, -26], "600 K": [-486, -357, -173, -57], "900 K": [-372, -379, -224, -90]}}, "conductivity_over_relaxation_time_1e18_per_ohm_m_s": {"300 K": [0.085, 0.85, 8.2, 65], "600 K": [0.18, 0.82, 7.8, 64], "900 K": [0.93, 1.1, 7.5, 63]}, "conductivity_over_relaxation_time_by_axis_1e18_per_ohm_m_s": {"a": {"300 K": [0.058, 0.58, 5.7, 49], "600 K": [0.17, 0.58, 5.5, 49], "900 K": [1.0, 0.98, 5.4, 49]}, "c": {"300 K": [0.14, 1.4, 13, 97], "600 K": [0.19, 1.3, 12, 94], "900 K": [0.7, 1.4, 12, 89]}}, "undoped_seebeck_coefficient_microvolt_per_K": {"300 K": 216, "600 K": 82, "900 K": 32}, "undoped_seebeck_coefficient_with_scattering_by_density_of_states_microvolt_per_K": {"300 K": 562, "600 K": 290, "900 K": 196}, "undoped_seebeck_coefficient_by_axis_microvolt_per_K": {"a": {"300 K": 436, "600 K": 223, "900 K": 146}, "c": {"300 K": -700, "600 K": -452, "900 K": -361}}, "undoped_conductivity_over_relaxation_time_1e18_per_ohm_m_s": {"300 K": 0.0023, "600 K": 0.18, "900 K": 0.95}, "undoped_conductivity_over_relaxation_time_by_axis_1e18_per_ohm_m_s": {"a": {"300 K": 0.0027, "600 K": 0.21, "900 K": 1.1}, "c": {"300 K": 0.0013, "600 K": 0.11, "900 K": 0.64}}, "undoped_carriers_of_each_sign_per_cm3": {"300 K": 8300000000000000.0, "600 K": 7.6e+17, "900 K": 4.6e+18}, "fermi_level_above_the_conduction_band_bottom_eV": {"300 K": [-0.08, -0.01, 0.09, 0.38], "600 K": [-0.19, -0.09, 0.06, 0.37], "900 K": [-0.23, -0.17, 0.02, 0.34]}, "conductivity_mass_in_electron_masses": {"300 K": [0.33, 0.33, 0.35, 0.43], "600 K": [0.35, 0.35, 0.36, 0.44], "900 K": [0.37, 0.37, 0.38, 0.45]}, "seebeck_mass_in_electron_masses": {"300 K": [0.82, 0.82, 0.83, 1.0], "600 K": [0.83, 0.83, 0.84, 1.1], "900 K": [null, 0.88, 0.9, 1.3]}, "highest_power_factor_over_relaxation_time_1e10_W_per_m_K2_s": {"300 K": 9.4, "600 K": 28, "900 K": 68}, "doping_at_that_power_factor_per_cm3": {"300 K": 6e+19, "600 K": 1e+21, "900 K": 1e+21}, "seebeck_coefficient_at_that_power_factor_microvolt_per_K": {"300 K": -139, "600 K": -66, "900 K": -104}, "with_a_coefficient_of_at_least_100_microvolt_per_K": {"highest_power_factor_over_relaxation_time_1e10_W_per_m_K2_s": {"600 K": 26}, "doping_at_that_power_factor_per_cm3": {"600 K": 2e+20}, "seebeck_coefficient_at_that_power_factor_microvolt_per_K": {"600 K": -132}}, "gap_of_these_bands_eV": 0.35}, "ground_state": {"method": "r²SCAN", "program": "dft", "energy_above_hull_meV_per_atom": 0, "magnetic_order": "none"}, "notes_on_the_results": {"notes": ["The bands are r²SCAN's, corrected by a fit to HSE06's own levels at 50 k-points. Near the edges the fit misses a point that is left out of it by about 2 meV, on average.", "The bands have a gap of 0.35 eV, against a gap of 0.07 eV in r²SCAN with spin–orbit coupling.", "Within 0.3 eV of their bottom, the conduction bands have minima at M (3 valleys). Valleys with a barrier of under 15 meV between them count as one. Where two bands cross, the interpolation can make the crossing look like a valley.", "The sums count the calculated bands' states within 1.2 eV of the band edges, with BoltzTraP2's limit on the Fermi function's argument (fd._FD_XMAX) set to 60. For the second set, our script finds the mean squared velocity at each energy in bins of 0.005 meV, on up to eight randomly shifted k-meshes.", "BoltzTraP2 interpolated the bands from 343 k-points that symmetry leaves distinct, and misses further points near the edges by about 2 meV. The crystal's lattice planes lie up to 11.1 Å apart, so each k-point near a band edge was put on a line of 16 across the zone, at right angles to those planes. As a check, the sums were repeated with lines of half as many, and with a Fourier series that is smoother from one line to the next, each time with other random shifts. That changes the given tables of Seebeck coefficients and conductivities by 3% or less, with a coefficient's size taken as at least 86 μV/K and at most 500. A Seebeck mass is also null where the coefficient is under 10 μV/K in size.", "The undoped crystal's own electrons and holes change the coefficient by 10 μV/K or more up to 10¹⁹ per cm³ at 600 K and up to 10¹⁹ at 900 K, and the second set's often at heavier doping and lower temperature too. Those values hang on the gap, and on giving electrons and holes the same relaxation time.", "The highest power factor is sought among the dopings of 10¹⁷ to 10²¹ per cm³ that give the coefficient the carriers' own sign, and leave the Fermi level within 0.5 eV of the gap. At 600 and 900 K it is still rising at one of those limits. At 600 K its coefficient is under 100 μV/K in size, so the carriers' own conduction of heat would leave a poor thermoelectric.", "The remaining notes are on the crystal's structure and ground state.", "In r²SCAN, a gap as narrow as this crystal's is often half the real one, or less."]}, "run_times": {"this_property": ["r²SCAN+SOC single point with band energies, 6 runs (8 atoms, 676 k-points): from 8 s (bands at 14 k-points) to 15 s (bands at 8 k-points) on 16 vCPUs, summing to 66 s.", "Gaussian-process model of a hybrid's correction to the bands, 3 runs: 1 s each on 4 vCPUs (AMD EPYC), summing to 3 s.", "HSE06+SOC single point with band energies, 2 runs (8 atoms, 72 k-points, light settings): 53 s (bands at 16 k-points) and 65 s (bands at 20 k-points) on 16 vCPUs (Intel Xeon).", "r²SCAN+SOC single point with band energies, 2 runs (8 atoms, 676 k-points, bands at 107 k-points): 13 s each on 16 vCPUs (Intel Xeon).", "BoltzTraP2, band interpolation and Boltzmann transport, 3 runs (8 atoms, 6 bands): from 28 s to 49 s (both of those: 343 irreducible k-points) on 4 vCPUs (AMD EPYC), summing to 2.0 min.", "BoltzTraP2, band interpolation and search for valleys (8 atoms, 6 bands, 135 irreducible k-points): 21 s on 4 vCPUs (AMD EPYC).", "Together these used 66 vCPU-minutes."]}}